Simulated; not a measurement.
{"formula": "BaPd4In2", "space_group": "I4/mcm", "property": "Bader charges", "method": {"name": "r²SCAN, with Bader's analysis of the density", "program": "our DFT code", "known_error": "In our tests on over 100 crystals, our DFT code's and VASP's mean charges of an element differed by 0.01 e in the median, and by about 0.3 e at most, in perchlorates, where our DFT code's match a calculation with all the electrons."}, "notes": ["A Bader charge is not an oxidation state: in a salt it's usually smaller, and in an alloy it also counts how the atoms share the space.", "Our own script averages the atoms' charges, and gives any maximum of the density on a bond between two like atoms of a non-metal or metalloid to those atoms.", "Electrons between the atoms, as in an electride, count as an atom's unless the density has a maximum there."], "values": {"mean_charges_e": {"Ba": 1.26, "Pd": -0.56, "In": 0.5}, "mean_basin_volumes_Å3": {"Ba": 26.1, "Pd": 20.2, "In": 19.9}}, "structure": {"cell": {"a": 8.302, "c": 8.506}, "sites": [["Ba", "4a", 0, 0, 0.25], ["Pd", "16l", 0.1447, 0.6447, 0.1634], ["In", "8h", 0.3497, 0.8497, 0]], "relaxed_in": "r²SCAN", "starting_structure": "a calculated one from the Alexandria database"}, "ground_state": {"method": "r²SCAN", "program": "our DFT code", "energy_above_hull_meV_per_atom": 13, "magnetic_order": "none"}, "run_times": {"this_property": ["Our DFT code, r²SCAN single point with Bader charges (14 atoms, 7×7×7 k-mesh): 41 s on 4 vCPUs (AMD EPYC)."]}}